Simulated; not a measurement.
{"property": "hyperfine couplings of a paramagnetic defect, as ESR and ENDOR would see them", "host": "zinc-blende GaP", "formula": "GaP", "defect": "O on a site of P next to S on a site of P", "symbol": "O_P–S_P", "charge": 1, "spin_S": "1/2", "method": "Every coupling is calculated by DFT, and not measured, in the plane-wave PAW program VASP 6.6.1 (a patched build), with the tensors as in Szász, Hornos, Marsman and Gali (Phys. Rev. B 88, 075202). Each is under its method's name: the screened hybrid HSE06; DD-PBE0, an unscreened hybrid with a share of 1/ε∞ = 0.107 of exact exchange (with ε∞ from r²SCAN in our DFT code); the meta-GGA r²SCAN; or the GGA PBEsol. With less exact exchange a trapped carrier tends to spread further. The cell has 216 sites, on r²SCAN's lattice from our DFT code, with one mean-value k-point, a cutoff of 400 eV and the PAW files Ga_GW, O, P_GW and S_GW. The starting structure and the spin came from an earlier search over sites, shapes and spins, in r²SCAN and HSE06 in our DFT code. HSE06 relaxed it at that spin, aiming at forces under 0.05 eV/Å. Each method was then made self-consistent at that one structure and spin, from HSE06's orbitals. To show the one k-point's error, which is probably smaller in the hybrids, PBEsol was also run on a 2×2×2 Monkhorst–Pack mesh. The contact term includes VASP's perturbative term for the core's polarisation at O, which VASP finds with a GGA's potential in every method. It leaves out the frozen core's polarisation at Ga, P and S. No quadrupole coupling is given for Ga, as the field gradient there depends too much on the PAW file or on spin–orbit coupling. The calculation is scalar-relativistic, with no spin–orbit coupling, and so has no g shift and no orbital term. It has no vibrations either. Nuclear spins, moments and abundances are from EasySpin's table, after Stone (IAEA INDC(NDS)-0658 and 0650).", "lab_check": "For nuclei other than transition-metal guests' own, the method passed its check against 73 measured couplings of 45 centres: HSE06's median error in a coupling's size was 7%, with 65 within 30%. DD-PBE0's was 7%, r²SCAN's 10% and PBEsol's 19%. HSE06's median error in 16 measured quadrupole couplings' sizes was 8%, and 58 of 71 centres had the point group of their source's model. Signs weren't checked, and many of the measured values were read from abstracts or from others' tables. Another 8 measured centres have no finished calculation.", "known_error": "In tests in HSE06 on a few centres, the largest coupling of the atom with the most spin changed by up to 7% in a cell twice as large (5 centres, in SiC, AlN, Si₃N₄ and HfO₂), by up to 3% with a higher cutoff and finer grids (9 centres), and by under 1% when relaxed further (10). In the first two of those tests, weaker couplings changed by up to 11% and 6%. All of those were at the Γ point. For five more centres in smaller cells of InGaZnO₄, In₂O₃ and ZnO, three of them at a mean-value point, the higher cutoff and finer grids changed none by over 4%. In narrower gaps the spin reaches further, and the errors are larger: for Se⁺ in Si, in PBEsol, 512 sites on a mesh changed the nearest Si's coupling by about 20%, and a weaker one by over a factor of two. Each PAW file was tested on a few small radicals or free ions, against all-electron X2C in PySCF in the same functional, with the coupling's operator by our own code. Each isotope below has VASP's error in a for the worst test with s-like spin, and for the worst with pure p or d spin, whose a comes from polarisation alone, where there was such a test. Those errors are percentages of the all-electron HSE06 value, and a positive one lies on the side away from zero. With p or d spin, much of r²SCAN's and PBEsol's difference from HSE06 in a is this error in the core's treatment, so b and the atoms' spins compare the functionals more fairly. The field gradients weren't tested in that way. Quadrupole couplings of B, Zn, Ga, Ge and In may be somewhat off. Searching 61 defects again, with three times the random moves, found a lower state at 7 of their 183 stable charges (4%).", "definitions": "Couplings are for H = S·A·I, with the state's whole spin S, and include the sign of the isotope's magnetic moment. The isotropic part a is the contact term. The axial part b is half of the dipolar principal value of largest size, so an axial tensor has a + 2b along its axis and a − b across it. At g = 2, 28.0 MHz splits a line by 1 mT. Vzz is the electric field gradient's principal value of largest size, and η is |Vxx − Vyy|/|Vzz|. In the methods other than HSE06, b and Vzz are from the principal values whose axes lie nearest to HSE06's. An atom's spin is the net spin, in electrons, of all the space that is nearer to it than to any other atom, so a vacancy's is shared among its neighbours. The parts by angular momentum are those within its PAW sphere, which misses much of a diffuse orbital and can take in some of a neighbour's. Places are in Å from the defect's middle. They and the axes are in the Cartesian frame of the primitive cell below. A small v is a vacancy.", "notes": ["In the search this charge was never the lowest, at any Fermi level in the gap, so it would be seen only out of equilibrium, as after light or irradiation."], "structure_in_HSE06": {"in_words": "One S lies on a 4-fold site of P, with 4 Ga at 2.42 to 2.46 Å. One O lies 0.54 Å from a 4-fold site of P, with 3 Ga at 2.00 to 2.01 Å. Those two atoms are 4.41 Å apart.", "atoms_as_element_x_y_z_spin": ["S 0.15 1.55 -1.55 0.06", "O -0.15 -1.55 1.55 0.10", "Ga -1.13 -2.52 0.10 0.02", "Ga -1.13 -0.10 2.52 0.02", "Ga 1.29 -2.54 2.54 0.01", "Ga 1.56 2.94 -2.94 0.01", "Ga -1.26 0.10 -2.89 0.00", "Ga -1.26 2.89 -0.10 0.00", "Ga 1.48 0.09 -0.09 0.42"]}, "spin_on_all_atoms_by_element": {"HSE06": {"Ga": 0.57, "O": 0.1, "P": 0.27, "S": 0.06}, "DD-PBE0": {"Ga": 0.56, "O": 0.1, "P": 0.29, "S": 0.06}, "r²SCAN": {"Ga": 0.56, "O": 0.1, "P": 0.28, "S": 0.06}, "PBEsol": {"Ga": 0.54, "O": 0.1, "P": 0.3, "S": 0.05}, "PBEsol on the mesh": {"Ga": 0.54, "O": 0.1, "P": 0.3, "S": 0.05}}, "isotopes": {"¹⁷O": {"I": "5/2", "γ/2π_MHz/T": -5.774, "Q_barn": -0.0256, "natural_abundance_percent": 0.038, "tests_on_radicals": {"with s-like spin": {"all_electron_a_in_HSE06_MHz": -275, "VASP's_error_percent": {"HSE06": 3, "r²SCAN": 15, "PBEsol": 6}}, "with pure p spin": {"all_electron_a_in_HSE06_MHz": -58.8, "VASP's_error_percent": {"HSE06": 5, "r²SCAN": 69, "PBEsol": 19}}, "VASP's_error_in_b_in_HSE06_percent": 2}}, "³³S": {"I": "3/2", "γ/2π_MHz/T": 3.272, "Q_barn": -0.0678, "natural_abundance_percent": 0.76, "tests_on_radicals": {"with s-like spin": {"all_electron_a_in_HSE06_MHz": 230, "VASP's_error_percent": {"HSE06": 1, "r²SCAN": -3, "PBEsol": 3}}, "with pure p spin": {"all_electron_a_in_HSE06_MHz": 34.3, "VASP's_error_percent": {"HSE06": -1, "r²SCAN": -18, "PBEsol": 18}}, "VASP's_error_in_b_in_HSE06_percent": 0}}, "⁶⁹Ga": {"I": "3/2", "γ/2π_MHz/T": 10.248, "Q_barn": 0.171, "natural_abundance_percent": 60.108, "tests_on_radicals": {"with s-like spin": {"all_electron_a_in_HSE06_MHz": 1783, "VASP's_error_percent": {"HSE06": 1, "r²SCAN": -4, "PBEsol": 1}}, "with pure p spin": {"all_electron_a_in_HSE06_MHz": -310, "VASP's_error_percent": {"HSE06": 6, "r²SCAN": 39, "PBEsol": 2}}, "VASP's_error_in_b_in_HSE06_percent": 3}}, "³¹P": {"I": "1/2", "γ/2π_MHz/T": 17.251, "natural_abundance_percent": 100.0, "tests_on_radicals": {"with s-like spin": {"all_electron_a_in_HSE06_MHz": 1159, "VASP's_error_percent": {"HSE06": 2, "r²SCAN": -4, "PBEsol": 3}}, "with pure p spin": {"all_electron_a_in_HSE06_MHz": 131, "VASP's_error_percent": {"HSE06": 14, "r²SCAN": -21, "PBEsol": 31}}, "VASP's_error_in_b_in_HSE06_percent": -1}}}, "about_the_shells": "No symmetry was imposed on the runs. The approximate point group has those of the crystal's operations that keep the nearby atoms within 0.07 Å (0.2 Å in a flexible network, if its bonds match), and the main spins and their couplings within 15%, in HSE06 or on a mesh if one was run. Spins and tensors are averaged over it, since the supercell and its k-point often have less symmetry than the defect. Where they split like nuclei by more than that, the group found is too low. A shell is the nuclei of one element that lie about as far from the defect's middle and whose principal values match within about 5% of the largest, by symmetry or by chance. Its values are their mean, and its place, neighbours and axis are those of one of them. Only the defect's own atoms, those with the most spin and the most strongly coupled are given, and none that lies nearly as close to the defect's image in the next cell. The values are for one frozen structure, whose spin can be gathered on fewer atoms than ESR finds. A real centre that hops or tunnels between like distortions shows their average, and one on another of the host's sites may differ.", "approximate_point_group": "Cs", "shells": [{"nucleus": "¹⁷O", "count": 1, "role": "the defect's own", "place_Å": "-0.15 -1.55 1.55", "from_the_nearest_atom_with_the_most_spin_Å": 2.84, "neighbours": "3 Ga at 2.00 to 2.01 Å", "spin_on_each_atom": {"HSE06": 0.099, "DD-PBE0": 0.1, "r²SCAN": 0.101, "PBEsol": 0.102, "PBEsol on the mesh": 0.103}, "spin_in_its_sphere_in_HSE06": {"s": 0.015, "p": 0.044}, "isotropic_a_MHz": {"HSE06": -135, "DD-PBE0": -138, "r²SCAN": -136, "PBEsol": -145, "PBEsol on the mesh": -142}, "core's_part_of_a_in_HSE06_MHz": 5.16, "axial_b_MHz": {"HSE06": -9.3, "DD-PBE0": -9.23, "r²SCAN": -9.87, "PBEsol": -8.67, "PBEsol on the mesh": -8.96}, "principal_values_in_HSE06_MHz": [-153, -125, -125], "axis_of_b_in_HSE06": "-0.47 -0.62 0.62", "quadrupole_coupling_eQVzz/h_MHz": {"HSE06": 6.5, "DD-PBE0": 6.18, "r²SCAN": 6.23, "PBEsol": 5.78, "PBEsol on the mesh": 5.75}, "η_in_HSE06": 0.01}, {"nucleus": "³³S", "count": 1, "role": "the defect's own", "place_Å": "0.15 1.55 -1.55", "from_the_nearest_atom_with_the_most_spin_Å": 2.46, "neighbours": "4 Ga at 2.42 to 2.46 Å", "spin_on_each_atom": {"HSE06": 0.058, "DD-PBE0": 0.057, "r²SCAN": 0.059, "PBEsol": 0.054, "PBEsol on the mesh": 0.054}, "spin_in_its_sphere_in_HSE06": {"s": 0.005, "p": 0.024, "d": 0.003}, "isotropic_a_MHz": {"HSE06": 26.6, "DD-PBE0": 23.5, "r²SCAN": 27.8, "PBEsol": 19.2, "PBEsol on the mesh": 22.1}, "axial_b_MHz": {"HSE06": 4.16, "DD-PBE0": 4.14, "r²SCAN": 4.18, "PBEsol": 3.86, "PBEsol on the mesh": 3.67}, "principal_values_in_HSE06_MHz": [34.9, 22.7, 22.2], "axis_of_b_in_HSE06": "0.37 -0.66 0.66", "quadrupole_coupling_eQVzz/h_MHz": {"HSE06": 2.12, "DD-PBE0": 2.02, "r²SCAN": 2.01, "PBEsol": 1.76, "PBEsol on the mesh": 2.17}, "η_in_HSE06": 0.52}, {"nucleus": "⁶⁹Ga", "count": 1, "role": "the one with the most spin in HSE06", "place_Å": "1.48 0.09 -0.09", "neighbours": "2 P at 2.37 Å and 1 S at 2.46 Å", "spin_on_each_atom": {"HSE06": 0.425, "DD-PBE0": 0.392, "r²SCAN": 0.413, "PBEsol": 0.352, "PBEsol on the mesh": 0.353}, "spin_in_its_sphere_in_HSE06": {"s": 0.166, "p": 0.191, "d": -0.002}, "isotropic_a_MHz": {"HSE06": 2661, "DD-PBE0": 2439, "r²SCAN": 2571, "PBEsol": 2106, "PBEsol on the mesh": 2107}, "axial_b_MHz": {"HSE06": 78.7, "DD-PBE0": 72.8, "r²SCAN": 79.1, "PBEsol": 64.8, "PBEsol on the mesh": 65.1}, "principal_values_in_HSE06_MHz": [2818, 2583, 2582], "axis_of_b_in_HSE06": "0.78 0.44 -0.44"}, {"nucleus": "³¹P", "count": 2, "place_Å": "2.87 -1.20 -1.51", "from_the_nearest_atom_with_the_most_spin_Å": 2.37, "neighbours": "4 Ga at 2.35 to 2.37 Å", "spin_on_each_atom": {"HSE06": 0.082, "DD-PBE0": 0.081, "r²SCAN": 0.082, "PBEsol": 0.076, "PBEsol on the mesh": 0.077}, "spin_in_its_sphere_in_HSE06": {"s": 0.007, "p": 0.038, "d": 0.003}, "isotropic_a_MHz": {"HSE06": 130, "DD-PBE0": 118, "r²SCAN": 137, "PBEsol": 104, "PBEsol on the mesh": 98.7}, "axial_b_MHz": {"HSE06": 25.9, "DD-PBE0": 25.7, "r²SCAN": 25.5, "PBEsol": 23.5, "PBEsol on the mesh": 24.2}, "principal_values_in_HSE06_MHz": [182, 106, 102], "axis_of_b_in_HSE06": "0.67 -0.43 -0.60"}, {"nucleus": "⁶⁹Ga", "count": 2, "place_Å": "4.25 2.87 -0.15", "from_the_nearest_atom_with_the_most_spin_Å": 3.93, "neighbours": "4 P at 2.35 to 2.36 Å", "spin_on_each_atom": {"HSE06": 0.022, "DD-PBE0": 0.022, "r²SCAN": 0.021, "PBEsol": 0.022, "PBEsol on the mesh": 0.021}, "spin_in_its_sphere_in_HSE06": {"s": 0.005, "p": 0.01, "d": 0.004}, "isotropic_a_MHz": {"HSE06": 82.3, "DD-PBE0": 83.1, "r²SCAN": 81.7, "PBEsol": 82.5, "PBEsol on the mesh": 74.2}, "axial_b_MHz": {"HSE06": 5.55, "DD-PBE0": 5.37, "r²SCAN": 5.66, "PBEsol": 5.02, "PBEsol on the mesh": 4.94}, "principal_values_in_HSE06_MHz": [93.4, 77.7, 75.9], "axis_of_b_in_HSE06": "-0.41 -0.47 0.78"}, {"nucleus": "³¹P", "count": 2, "place_Å": "5.60 -1.23 -4.23", "from_the_nearest_atom_with_the_most_spin_Å": 5.98, "neighbours": "4 Ga at 2.36 Å", "spin_on_each_atom": {"HSE06": 0.017, "DD-PBE0": 0.018, "r²SCAN": 0.018, "PBEsol": 0.018, "PBEsol on the mesh": 0.019}, "spin_in_its_sphere_in_HSE06": {"s": 0.002, "p": 0.008}, "isotropic_a_MHz": {"HSE06": 43.1, "DD-PBE0": 44.5, "r²SCAN": 48.2, "PBEsol": 48.0, "PBEsol on the mesh": 43.0}, "axial_b_MHz": {"HSE06": 5.45, "DD-PBE0": 5.66, "r²SCAN": 5.8, "PBEsol": 5.64, "PBEsol on the mesh": 6.27}, "principal_values_in_HSE06_MHz": [54.0, 38.2, 37.2], "axis_of_b_in_HSE06": "0.63 -0.49 -0.60"}, {"nucleus": "³¹P", "count": 1, "place_Å": "0.12 4.24 -4.24", "from_the_nearest_atom_with_the_most_spin_Å": 6.03, "neighbours": "4 Ga at 2.34 to 2.37 Å", "spin_on_each_atom": {"HSE06": 0.011, "DD-PBE0": 0.012, "r²SCAN": 0.012, "PBEsol": 0.012, "PBEsol on the mesh": 0.012}, "spin_in_its_sphere_in_HSE06": {"s": 0.001, "p": 0.006}, "isotropic_a_MHz": {"PBEsol": 20.8, "PBEsol on the mesh": 27.9}, "axial_b_MHz": {"HSE06": 4.06, "DD-PBE0": 4.3, "r²SCAN": 4.37, "PBEsol": 4.45, "PBEsol on the mesh": 3.82}, "principal_values_in_HSE06_MHz": [29.4, 17.4, 17.0], "axis_of_b_in_HSE06": "0.42 -0.64 0.64"}, {"nucleus": "³¹P", "count": 1, "place_Å": "0.13 6.96 -6.96", "from_the_nearest_atom_with_the_most_spin_Å": 9.81, "neighbours": "4 Ga at 2.36 to 2.37 Å", "spin_on_each_atom": {"HSE06": 0.003, "DD-PBE0": 0.004, "r²SCAN": 0.004, "PBEsol": 0.004, "PBEsol on the mesh": 0.004}, "spin_in_its_sphere_in_HSE06": {"p": 0.002}, "isotropic_a_MHz": {"HSE06": 6.44, "DD-PBE0": 7.57, "r²SCAN": 8.17, "PBEsol": 10.1, "PBEsol on the mesh": 10.2}, "axial_b_MHz": {"HSE06": 1.15, "DD-PBE0": 1.36, "r²SCAN": 1.35, "PBEsol": 1.66, "PBEsol on the mesh": 0.79}, "principal_values_in_HSE06_MHz": [8.73, 5.33, 5.26], "axis_of_b_in_HSE06": "0.32 -0.67 0.67"}], "agreement_between_methods": {"about": "Each is against HSE06. The overlap is 1 − Σ|s − s′|/Σ(|s| + |s′|) over all atoms, and is 1 where their spins are the same. The counts and the mean are over the shells above that have a principal value of 5 MHz or more in HSE06, and the mean is of the changes' sizes, in the principal value whose axis lies nearest to that of HSE06's largest.", "DD-PBE0": {"overlap_of_the_atoms'_spins": 0.96, "shells_with_the_same_sign_of_a": "8 of 8", "same_strongest_shell": true, "mean_change_in_the_largest_principal_value_percent": 6}, "r²SCAN": {"overlap_of_the_atoms'_spins": 0.98, "shells_with_the_same_sign_of_a": "8 of 8", "same_strongest_shell": true, "mean_change_in_the_largest_principal_value_percent": 7}, "PBEsol": {"overlap_of_the_atoms'_spins": 0.91, "shells_with_the_same_sign_of_a": "8 of 8", "same_strongest_shell": true, "mean_change_in_the_largest_principal_value_percent": 16}}, "host_crystal": {"space_group": "F-43m", "primitive_cell_Å": ["2.7260 -2.7260 0.0000", "-2.7260 0.0000 -2.7260", "2.7260 2.7260 0.0000"], "supercell_matrix": [[-3, -6, -3], [-3, 0, 3], [-3, 0, -3]], "nearest_image_Å": 16.4}, "run_times": ["a rough start in PBEsol or PBEsol+U, an HSE06 relaxation, and the couplings in HSE06 and then in the three other methods, and in PBEsol on a mesh, in VASP (216 atoms): 11,331 s on 32 vCPUs (AMD EPYC)."]}